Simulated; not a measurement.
{"subject": "Diffusion of one Mo adatom on Cu(100) with Sb in a quarter of its top layer", "series": ["Adatoms on Cu(100) with Sb in a quarter of its top layer, in which the adatom changes", "Mo adatoms on Cu(100), with a solute in a quarter of its top layer, in which the solute changes"], "substrate": "The cell has Cu₇₆Sb₄ and one adatom, in 10.07 × 10.07 Å at 90°, and is 22.6 Å high. It was cut from the fcc crystal (a = 3.561 Å in r²SCAN+rVV10), with close-packed rows along x, and its lowest 32 atoms are held. The added element's arrangement is a chosen model, p(2×2), and wasn't compared with others, such as mixed, clustered or misfitted ones. The clean slab was relaxed in each semilocal method, also from one random shake, which found nothing lower by over 0.02 eV. No other reconstruction was tried, whatever the real face does.", "method": {"r²SCAN+rVV10": "Plane-wave PAW in the DFT code, with a cutoff of 450 eV (the middle of a smooth one), 3 × 3 k-points centred on Γ, Gaussian smearing of 0.15 eV extrapolated to zero, and a dipole correction. Spin is collinear, with a free moment. Each site and saddle is converged to 0.03 eV/Å on DFT's own forces, and each saddle's DFT curvature along its path is negative or nearly zero, unless a doubt says otherwise. Forces had an SCF tolerance of 1e-6 eV an atom, which is looser than the default. Each energy had the default, and the program's search for lower electronic states.", "PBEsol": "Converged in the same way at its own lattice constant (+0.1%), with a cutoff of 420 eV. Its points began at r²SCAN+rVV10's, and it had no search of its own for other sites or paths.", "RPBE": "Converged in the same way at its own lattice constant (+3.2%), with a cutoff of 420 eV. Its points began at r²SCAN+rVV10's, and it had no search of its own for other sites or paths.", "search": "The learned potential PET-MAD-S v1.6.0 and then PET-OMat-S v1.0.0, corrected to this case's 67 r²SCAN+rVV10 points, proposed the structures. From 9 unlike places it found 1 site and traced 2 paths between sites, and 5 exchanges with one surface atom, of which DFT followed the lowest if it came within about 0.6 eV of the hops. Every energy here is DFT's, but which sites a saddle joins, and the stability of each point in other directions, rest on that corrected potential.", "left_out": "The energies have no zero-point or thermal part, and no spin–orbit coupling. The cell is neutral, and the surface has no defects but those named."}, "known_errors": ["No measurement on a strained, capped, alloyed or partly covered metal was compared. Against 87 measured barriers on flat faces, mostly of metals, r²SCAN+rVV10's median error is 26% (0.08 eV), more often too high than too low, which misses our mark of 20%. Between cases that share an adatom or a substrate and differ by over 0.1 eV, it has the right order in 169 of 186 pairs, with a mean error of 47% of the mean difference. The measurements have errors too, and those of different laboratories sometimes differ severalfold. On the 67 that all three have, the median errors are 25% in r²SCAN+rVV10, 26% in PBEsol and 19% in RPBE.", "Against 26 measured adsorption energies of metal atoms, nearly all on metals, r²SCAN+rVV10's median error is 26% (0.53 eV; always guessing the measured median gives 15%), and it binds too strongly in 21. That misses our mark of 10%.", "A harder search from other starts, begun on another potential, was made for 24 random cases of this sort. It changed none of 31 barriers by over 0.03 eV, and 2 more had a value in only one of the searches. Rearranged structures are only met by chance, and it met one over 0.1 eV below the usual search's lowest in 1 of those cases. In one its lowest site was 1.6 eV (20%) higher.", "In 15 random cases on flat metals, two more layers with a finer k-mesh and more vacuum changed barriers by a mean of 0.01 eV (2% of their mean size) and at most 0.03 eV, and adsorption energies by a mean of 0.04 eV (1% or less of their mean size) and at most 0.14 eV. In 1 case the larger cell gave no barrier. In one more the two cells' lowest sites were unlike structures, 2.8 eV apart.", "In 11 random cases on flat metals, a wider cell changed barriers by a mean of 0.01 eV (3% of their mean size) and at most 0.07 eV, and adsorption energies by a mean of 0.04 eV (1% of their mean size) and at most 0.11 eV. In one more the two cells' lowest sites were unlike structures, 1.1 eV apart."], "meanings": "An adsorption energy is from the clean slab and the free atom, and is negative where the atom binds. A barrier for hopping is the highest saddle on the lowest route that was found from the adatom's lowest site to a copy of it, less that site's energy. A structure counts as rearranged, and not as a site, if an atom of the slab has left its place, or if the adatom lies over 2 Å below where it would touch the slab from above (by covalent radii). In an exchange the adatom takes a surface atom's place, and that atom becomes the adatom. Its barrier also counts from the lowest site.", "doubts": ["Some of these results are doubtful; see the notes after them."], "energies_eV": {"barrier for exchange with a surface atom": {"r²SCAN+rVV10": 0.0, "PBEsol": 0.001, "RPBE": 0.015}, "adsorption energy": {"r²SCAN+rVV10": -2.276, "PBEsol": -2.781, "RPBE": -1.869}, "energy after an exchange, from the adatom's lowest site": {"r²SCAN+rVV10": -1.896}, "adsorption energy in the rearranged structure": {"r²SCAN+rVV10": -4.394}}, "not_found": ["r²SCAN+rVV10 has no barrier for hopping in the easiest direction, as it didn't converge on a saddle at the top of the path."], "agreement_between_methods": ["The adsorption energy spans 0.912 eV among these 3 methods, or 40% of their mean size.", "They agree on the sign of each energy that more than one of them gives."], "rates_per_second": {"about": "At 25, 100, 250 and 400 °C, for crossing one copy of that saddle from the site that its barrier counts from, by transition-state theory with no tunnelling or recrossing. The prefactors haven't been checked against measurements, and an error of 0.1 eV in a barrier changes a rate 49-fold at 25 °C and 5.6-fold at 400 °C.", "exchange with a surface atom": {"prefactor": "6.2e12, 7.8e12, 1.1e13, 1.4e13 (assumed to be kT/h, so these rates may be tenfold off or more)", "note": "The barrier is under 3 kT from 25 °C in r²SCAN+rVV10, PBEsol and RPBE. The motion is then no longer by separate hops, and the rate is only a scale.", "r²SCAN+rVV10": "6.2e12, 7.8e12, 1.1e13, 1.4e13", "PBEsol": "6.0e12, 7.5e12, 1.1e13, 1.4e13", "RPBE": "3.5e12, 4.9e12, 7.8e12, 1.1e13", "fastest_over_slowest": "1.8, 1.6, 1.4, 1.3"}}, "routes_in_r²SCAN+rVV10": {"barrier for exchange with a surface atom": "On the corrected potential the Sb atom that is pushed out ends 2.9 Å from where the adatom was."}, "sites_and_saddles_in_r²SCAN+rVV10": {"lowest site": {"place": "0.5 Å from a fourfold hollow", "nearest_neighbours_A": "1 Cu at 2.53, 1 Cu at 2.70, 1 Cu at 2.71, 1 Sb at 2.78", "height_over_the_clean_slab's_outermost_atom_A": 1.4, "most_displaced_atom_of_the_slab": "Sb, by 0.23 Å", "adatom's_Bader_charge_e": 0.43, "adatom's_Hirshfeld_moment_muB": 3.98, "cell's_moment_muB": 4.39, "change_in_the_work_function_eV": -0.5, "atoms_around_the_adatom_A": "Mo 0.00 0.00 0.00; Cu -0.94 -0.93 -2.15; Cu 1.61 -0.80 -2.02; Cu -0.83 1.62 -2.01; Sb 1.74 1.77 -1.25; Cu 0.38 0.40 -3.81; Sb 1.61 -3.32 -1.36; Sb -3.35 1.63 -1.37; Cu -0.90 -3.41 -2.02; Cu -3.42 -0.88 -2.02"}, "saddle of the exchange": {"energy_over_the_lowest_site_eV": 0.0, "nearest_neighbours_A": "1 Cu at 2.53, 1 Cu at 2.70, 1 Cu at 2.72, 1 Sb at 2.78", "height_over_the_clean_slab's_outermost_atom_A": 1.4, "most_displaced_atom_of_the_slab": "Sb, by 0.23 Å", "adatom's_Bader_charge_e": 0.43, "adatom's_Hirshfeld_moment_muB": 3.98, "cell's_moment_muB": 4.39, "change_in_the_work_function_eV": -0.5, "adatom's_rough_share_of_the_motion_along_the_path": 0.53, "atoms_around_the_adatom_A": "Mo 0.00 0.00 0.00; Cu -0.95 -0.92 -2.15; Cu 1.60 -0.79 -2.02; Cu -0.84 1.63 -2.01; Sb 1.73 1.78 -1.26; Cu 0.37 0.41 -3.81; Sb 1.60 -3.31 -1.35; Sb -3.36 1.65 -1.37; Cu -0.91 -3.40 -2.02; Cu -3.43 -0.87 -2.02"}, "end of the exchange": {"energy_over_the_lowest_site_eV": -1.896, "nearest_neighbours_A": "2 Cu at 2.50, 2 Cu at 2.55, 2 Cu at 2.58, 1 Sb at 2.59, 2 Cu at 2.60", "height_over_the_clean_slab's_outermost_atom_A": -0.54, "most_displaced_atom_of_the_slab": "Sb, by 2.20 Å, with its neighbours 1 Mo at 2.59, 2 Cu at 2.65, 1 Cu at 2.70 Å", "place": "in the place of the atom that it pushed out", "adatom's_Bader_charge_e": 0.53, "adatom's_Hirshfeld_moment_muB": 0.22, "cell's_moment_muB": 0.27, "change_in_the_work_function_eV": 0.2, "atoms_around_the_adatom_A": "Mo 0.00 0.00 0.00; Cu -0.02 -2.50 -0.07; Cu 2.50 0.02 -0.07; Cu -2.55 0.00 0.00; Cu 0.00 2.55 0.00; Cu -1.30 -1.23 -1.86; Cu 1.23 1.30 -1.86; Sb -1.21 1.21 1.94; Cu 1.26 -1.26 -1.89; Cu -1.28 1.28 -1.87; Cu 2.45 -2.45 -0.10; Cu -2.50 -2.48 -0.09; Cu 2.48 2.50 -0.09; Cu -2.52 2.52 -0.02; Cu -0.01 0.01 -3.64"}, "rearranged structure": {"energy_over_the_lowest_site_eV": -2.118, "place": "beneath the surface", "nearest_neighbours_A": "1 Cu at 2.54, 1 Cu at 2.55, 1 Cu at 2.58, 1 Cu at 2.60, 1 Sb at 2.62, 1 Sb at 2.69, 2 Cu at 2.81, 1 Cu at 2.83", "height_over_the_clean_slab's_outermost_atom_A": -0.44, "most_displaced_atom_of_the_slab": "Cu, by 2.41 Å, with its neighbours 1 Cu at 2.43, 1 Cu at 2.45, 1 Cu at 2.47, 1 Cu at 2.49, 1 Cu at 2.51, 1 Cu at 2.52, 1 Sb at 2.57, 1 Cu at 2.58, 1 Mo at 2.81 Å", "adatom's_Bader_charge_e": 0.53, "adatom's_Hirshfeld_moment_muB": 0.44, "cell's_moment_muB": 0.43, "change_in_the_work_function_eV": 0.13, "atoms_around_the_adatom_A": "Mo 0.00 0.00 0.00; Cu 0.86 -1.26 -2.03; Cu -0.45 2.50 -0.21; Cu 0.90 1.27 -2.06; Cu -0.43 -2.56 -0.15; Sb -1.59 -1.15 1.75; Sb 2.52 0.09 0.92; Cu -2.80 0.05 -0.18; Cu -1.60 1.23 -1.95; Cu -1.61 -1.26 -1.96; Cu 2.04 -2.29 -0.15; Cu 2.02 2.41 -0.17; Cu -0.39 0.00 -3.77; Cu -2.92 2.48 -0.20; Cu -2.97 -2.43 -0.11; Cu 3.38 -1.23 -1.94; Cu 3.38 1.24 -1.92"}}, "clean_surface": {"work_function_eV": {"r²SCAN+rVV10": 4.53, "PBEsol": 4.47, "RPBE": 4.25}}, "free_atom": {"moment_muB": {"r²SCAN+rVV10": 6.0, "PBEsol": 6.0, "RPBE": 6.0}}, "notes_on_the_results": {"doubts": ["r²SCAN+rVV10 converged on a lower minimum than the one given, which the search's last paths don't include, so it may have missed a lower site.", "The search met a structure in which the atom has gone beneath the surface, or displaced or reacted with its atoms, and which is 2.12 eV lower in r²SCAN+rVV10. So any barriers are those of a metastable adatom, and the barrier to that structure, which wasn't calculated, may be lower."]}, "run_times": ["r²SCAN+rVV10 relaxation of a bulk metal in the DFT code (1 atoms): 8 s on 8 vCPUs (AMD EPYC).", "r²SCAN+rVV10 relaxation of a clean slab (80 atoms): 393 s on 16 vCPUs (AMD EPYC).", "search for sites and paths on the learned potential PET-MAD-S v1.6.0 (81 atoms): 212 s on 8 vCPUs (AMD EPYC).", "r²SCAN+rVV10 single points that steer the search in the DFT code, 14 runs (81 atoms): 91 to 414 s each on 16 vCPUs (AMD EPYC, AMD EPYC 9755, Intel Xeon).", "search for sites and paths on the learned potential PET-OMat-S v1.0.0, corrected to the DFT points so far, 10 runs (81 atoms): 386 to 730 s each on 8 vCPUs (AMD EPYC, Intel Xeon).", "r²SCAN+rVV10 points that settle a minimum, and its search for lower states, in the DFT code, 6 runs (81 atoms): 628 to 3,142 s each on 16 vCPUs (AMD EPYC, Intel Xeon).", "r²SCAN+rVV10 points that settle a saddle, and its search for lower states, in the DFT code, 6 runs (81 atoms): 394 to 1,393 s each on 16 vCPUs (AMD EPYC, AMD EPYC 9755, Intel Xeon).", "r²SCAN+rVV10 single point of a clean slab, with the search for lower states, in the DFT code (80 atoms): 554 s on 16 vCPUs (AMD EPYC).", "r²SCAN+rVV10 states of a free atom in the DFT code (1 atoms): 25 s on 8 vCPUs (AMD EPYC).", "PBEsol relaxation of a bulk metal in the DFT code (1 atoms): 7 s on 8 vCPUs (AMD EPYC).", "PBEsol relaxation of a clean slab, 2 runs (80 atoms): 26 to 384 s each on 16 vCPUs (AMD EPYC).", "PBEsol single point of a clean slab, with the search for lower states, in the DFT code (80 atoms): 380 s on 16 vCPUs (Intel Xeon).", "PBEsol states of a free atom in the DFT code (1 atoms): 10 s on 8 vCPUs (AMD EPYC).", "PBEsol points that settle a minimum, and its search for lower states, in the DFT code (81 atoms): 556 s on 16 vCPUs (Intel Xeon 6975P-C).", "PBEsol points that settle a saddle, and its search for lower states, in the DFT code (81 atoms): 592 s on 16 vCPUs (Intel Xeon 6975P-C).", "RPBE relaxation of a bulk metal in the DFT code (1 atoms): 6 s on 8 vCPUs (AMD EPYC).", "RPBE relaxation of a clean slab, 2 runs (80 atoms): 33 to 422 s each on 16 vCPUs (AMD EPYC).", "RPBE single point of a clean slab, with the search for lower states, in the DFT code (80 atoms): 448 s on 16 vCPUs (AMD EPYC).", "RPBE states of a free atom in the DFT code (1 atoms): 9 s on 8 vCPUs (AMD EPYC).", "RPBE points that settle a minimum, and its search for lower states, in the DFT code (81 atoms): 404 s on 16 vCPUs (Intel Xeon).", "RPBE points that settle a saddle, and its search for lower states, in the DFT code (81 atoms): 429 s on 16 vCPUs (AMD EPYC).", "PBEsol points that settle a saddle, and its search for lower states, in the DFT code (81 atoms): 43 s on one H100.", "RPBE points that settle a saddle, and its search for lower states, in the DFT code (81 atoms): 40 s on one H100."]}